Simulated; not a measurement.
{"formula": "La2Ni4GaP3", "space_group": "P-4m2", "property": "surface energy and work function", "of": {"face": "(0 0 1)", "terminations": ["La, with P at 1.12 Å beneath it as cut", "Ni, with GaP at 1.21 Å beneath it as cut"]}, "method": {"name": "r²SCAN on a slab", "program": "dft", "known_error": "In our r²SCAN tests, work functions were 0.2 eV too low on average and up to 0.7 (37 faces of 16 crystals), and five elements' mean surface energies within 21% of measurement; compounds' are untested."}, "notes": ["The slab has no spin, so any moment that Ni would take up at the face is left out.", "The surface stress is rough: in our test on one face of a metal, it went from 0.8 to 1.9 N/m with the mesh and the thickness.", "The cut breaks 24.3 La–Ni (3.12 Å), 12.2 La–Ga (3.17 Å), 12.2 La–P (3.17 Å) and 6.1 Ni–P (2.35 Å) bonds per nm², for the two new faces together.", "The slab's two sides differ, so its energy and stress are their means, and any pair of numbers is in the order of the terminations.", "The slab is bare and stoichiometric. A learned potential (PET-OMat) chose its cut and starting positions, from which r²SCAN relaxed it, with its middle held. A reconstruction may have been missed, and no other thickness was tried."], "structure": {"cell": {"a": 4.057, "c": 9.522}, "sites": [["La", "2g", 0, 0.5, 0.2438], ["Ni", "1a", 0, 0, 0], ["Ni", "1b", 0.5, 0.5, 0], ["Ni", "2g", 0, 0.5, 0.6271], ["Ga", "1c", 0.5, 0.5, 0.5], ["P", "1d", 0, 0, 0.5], ["P", "2g", 0, 0.5, 0.8742]], "relaxed_in": "r²SCAN", "starting_structure": "a calculated one from the Alexandria database", "slab": {"atoms": 20, "thickness_A": 19.0, "surface_cell": {"a": 4.06, "b": 4.06, "gamma": 90.0}}}, "values": {"mean_surface_energy_J_per_m2": 1.53, "work_function_eV": [2.5, 4.34], "mean_tensile_surface_stress_averaged_over_directions_N_per_m": 0.9, "outer_atoms_move_out_from_slab_middle_A": [{"La": -0.18}, {"Ni": -0.21}]}, "ground_state": {"method": "r²SCAN", "program": "dft", "energy_above_hull_meV_per_atom": 54, "magnetic_order": "none"}, "notes_on_the_results": {"notes": ["Another cut of this face gives 1.57 J/m², as the mean of its two sides."]}, "run_times": {"this_property": ["The learned potential PET-OMat, first guess at the structure, which DFT may not use (10 atoms): 7 s on 4 vCPUs (AMD EPYC).", "The learned potential PET-OMat, screening and relaxations of candidate slabs, 3 runs (at most 112 atoms): from 30 s (1 face) to 3.8 min (13 faces) on 16 vCPUs, summing to 5.4 min.", "r²SCAN relaxation in a fixed cell, 4 runs (cell with vacuum): from 36 s (40 atoms, 49 k-points, 5 steps) to 2.4 min (50 atoms, 28 k-points, 6 steps) on 16 vCPUs, summing to 4.9 min.", "r²SCAN single point, 8 runs: from 21 s (10 atoms, 1,372 k-points) to 3.0 min (50 atoms, 50 k-points, cell with vacuum) on 16 vCPUs (Intel Xeon), summing to 9.5 min.", "Together these used 5.3 vCPU-hours.", "These runs were for 4 cuts of its faces together."]}}